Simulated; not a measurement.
{"material": "amorphous Sn₄₂In₃₁Ga₂₇ oxide", "nominal_atomic_percent": {"Ga": 9.96, "In": 11.44, "O": 63.1, "Sn": 15.5}, "how_its_cells_were_made": "The learned potential PET-MAD-S 1.6 cooled 6 melts of about 102 atoms (starting temperature 3400 to 3900 K) at 75 to 86 K/ps, with its pressure corrected to DFT's, to 45% of their starting temperature, and then to 300 K in a few ps. VASP, in r²SCAN+rVV10 without spin, then relaxed each glass's atoms and volume at 0 K. Springs kept the hot anions from pairing. So fast a quench leaves more disorder than a real glass has, and the composition may really crystallise or unmix.", "cells": 6, "density": {"method": "The volume that VASP's r²SCAN+rVV10 gave after the learned potential's quench.", "known_error": "It was 4% from the measured density (root mean square) in 45 oxide glasses and dense films.", "g_per_cm3": 6.4}, "thermal_conductivity": {"method": "Calculated by the harmonic theory of Allen and Feldman, in r²SCAN+rVV10 without spin, by our plane-wave PAW DFT code. That relaxed each cell's atoms again at its volume, to 0.003 eV/Å, and found its force constants by perturbation theory, at 500 eV and Γ. They were interpolated to 4×4×4 wavevectors, with the long-ranged forces of the Born charges. A mode's diffusivity sums its couplings to the others by the heat flux, and we gave that sum's delta function a Gaussian's standard deviation of 1 to 1.1 meV, which is four spacings of the lower half of the modes. The modes have Bose–Einstein statistics, and the structure is frozen at every temperature. Anharmonicity, the long free paths of sound waves, any electrons' heat and a film's interfaces are left out.", "known_error": "It usually reads low, and it failed its check on films. For about 55 bulk oxide glasses at room temperature, it gave a median 0.8 of the measured value, and 0.65 to 1.1 for eight in ten. About a quarter of those were measured as diffusivities, which we multiplied by our own heat capacities. For 19 oxide and nitride films the median was 0.8 too, but that range was 0.5 to 1.6, and it predicted the changes between one laboratory's films no better than assuming none. In–Zn and In–Ga–Zn oxides read 0.45 to 0.75, and no oxide of Hf or Zr could be checked. Other temperatures are nearly unchecked, and the cold values can be much lower still, as Si₃N₄'s was at 100 K.", "numerical_tests": "In tests on three to fourteen oxide cells each, other k-points, a higher cutoff or HSE06 moved the value at 300 K by under 2%. Twice the atoms moved Al₂O₃'s by 2%, and SiO₂'s by −1 ± 8%. VASP's force constants, with our own sum, agreed within 3% in two cells.", "at_300_k_w_per_m_k": 0.815, "its_standard_error_over_the_cells": 0.01, "by_cell_at_300_k_w_per_m_k": {"1": 0.835, "2": 0.84, "3": 0.823, "4": 0.781, "5": 0.818, "6": 0.791}, "thermal_diffusivity_at_300_k_mm2_per_s": 0.326, "by_temperature_w_per_m_k": {"100 K": 0.443, "150 K": 0.591, "200 K": 0.693, "250 K": 0.764, "300 K": 0.815, "400 K": 0.876, "500 K": 0.91, "600 K": 0.931}}, "minimum_thermal_conductivity": {"method": "Cahill and Pohl's formula, for comparison, with the speeds of sound from Voigt's averages of VASP's r²SCAN+rVV10 elastic constants. For those a learned potential proposed how the ions follow a strain.", "known_error": "For about 75 oxides and nitrides, the value at 300 K was a median 1.0 times the measured one, and 0.7 to 1.6 for eight in ten. Such cells' Young's moduli average about a fifth under the measured ones, so the speeds are probably a tenth low.", "longitudinal_and_transverse_speeds_km_per_s": [5.24, 2.71], "at_300_k_w_per_m_k": 0.97, "at_high_temperature_w_per_m_k": 1.1}, "thermodynamics": {"method": "Our harmonic sums over the same r²SCAN+rVV10 modes of our DFT code, at constant volume.", "known_error": "They weren't checked against measurements. They leave out anharmonicity, expansion, the glass transition and the configurational entropy.", "heat_capacity_j_per_g_k": {"100 K": 0.166, "150 K": 0.247, "200 K": 0.309, "250 K": 0.356, "300 K": 0.39, "400 K": 0.434, "500 K": 0.459, "600 K": 0.474}, "vibrational_entropy_at_300_k_j_per_k_and_mole_of_atoms": 20.3, "zero_point_energy_mev_per_atom": 67.1}, "vibrations": {"method": "Our sums over the same harmonic r²SCAN+rVV10 modes and Allen–Feldman diffusivities of our DFT code, with the cells pooled. A participation ratio is 1 where all atoms share a mode's energy equally.", "known_error": "They weren't checked against measurements. In four cells of various glasses, VASP's wavenumbers agreed within about 5 cm⁻¹ (root mean square). So small a cell describes the lowest band poorly, and overstates a localised mode's participation ratio.", "columns": ["per cent of the modes", "their mean diffusivity in mm²/s", "per cent of the conductivity at 300 K", "their mean participation ratio at Γ", "per cent of the infrared intensity at Γ, by the Born charges of every cell"], "by_wavenumber_per_cm": {"0 to 50": [1.4, 0.971, 5.5, 0.17, 0.2], "50 to 100": [7.7, 0.508, 15.6, 0.26, 1.1], "100 to 150": [10.7, 0.43, 18.0, 0.31, 1.8], "150 to 200": [9.6, 0.393, 14.4, 0.38, 4.3], "200 to 250": [9.3, 0.323, 11.0, 0.41, 6.3], "250 to 300": [8.3, 0.265, 7.7, 0.39, 7.6], "300 to 350": [6.6, 0.216, 4.7, 0.33, 8.4], "350 to 400": [5.5, 0.201, 3.4, 0.26, 9.0], "400 to 450": [5.4, 0.231, 3.6, 0.25, 10.7], "450 to 500": [5.9, 0.253, 4.0, 0.26, 14.5], "500 to 550": [6.3, 0.263, 4.0, 0.26, 11.9], "550 to 600": [5.5, 0.251, 3.1, 0.25, 8.3], "600 to 650": [5.2, 0.216, 2.2, 0.21, 5.9], "650 to 700": [5.0, 0.179, 1.6, 0.19, 4.4], "700 to 750": [4.2, 0.128, 0.9, 0.14, 3.0], "750 to 800": [2.6, 0.063, 0.2, 0.07, 1.9], "800 to 850": [0.7, 0.015, 0.0, 0.02, 0.5], "850 to 900": [0.1, 0.01, 0.0, 0.01, 0.2]}}, "dielectric_response": {"method": "Perturbation theory in r²SCAN+rVV10 by our DFT code, on a shifted 2×2×2 mesh, with the ions' part from the harmonic modes at Γ. One soft mode can dominate that part in a cell, so these are medians over every cell.", "known_error": "These weren't themselves checked against measurements. In 356 oxide cells both constants were a median 2% above those of a method in VASP, whose static constant erred by about 25% against measured oxides. That one was 1.6 to 1.8 times too high for five of nine films with much La or Zr, and only 0.4 to 0.6 of the four highest measured constants, those of Nb₂O₅, SrTa₂O₆, LaLuO₃ and a bismuth borate.", "electronic_dielectric_constant": 4.19, "static_dielectric_constant": 13.8, "mean_born_charges_e": {"Ga": 3.03, "In": 3.37, "O": -2.08, "Sn": 4.04}}, "run_times": ["r²SCAN+rVV10 relaxation, perturbation theory with a field and Allen–Feldman sums in our DFT code, 6 runs (100 to 103 atoms): 445 to 769 s each on 16 vCPUs (AMD EPYC)."]}